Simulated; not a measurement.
{"formula": "Hf6IrBi2", "space_group": "P-62m", "property": "relaxed structure and formation energy", "method": {"name": "r²SCAN", "program": "our DFT code", "known_error": "On compounds other than oxides and halides in our tests, it missed measured formation enthalpies by 0.06 eV per atom and volumes by 1.6% on average. Its competing phases and elements may have used any of our builds. Put on one zero, their energies agreed within 0.13 meV per atom in nine of ten, but about one magnetic run in fifty ended in another state."}, "notes": ["A learned potential took the relaxation's first steps, and DFT finished it. No distortion of lower symmetry was looked for, except any that an order of spins or orbitals brings, so the crystal may be unstable against one.", "The values with spin–orbit coupling rest on a further run, with no atom moved. All the others leave it out. In our tests on six compounds, our DFT code and VASP differed by 0.01 eV per atom on average in the coupling's effect on the formation energy.", "The hull is built from a list of measured and predicted phases of these elements, in the same method. Most of those were relaxed by a learned potential and then loosely by DFT, which in a few left the potential's cell as it was.", "In our tests the cohesive energies of 22 transition metals missed by 0.4 eV per atom on average, and a compound carries its elements' errors in proportion.", "Without spin–orbit coupling, which lowers free atoms of Tl, Pb, Bi and Po, the cohesive energy is too high.", "The states at the Fermi level are averaged over about 0.1 eV.", "A label such as Hf1 counts that element's sites, in the structure's order.", "The formation energy is relative to hcp Hf, fcc Ir and rhombohedral Bi.", "Our list of phases has no other structure of this formula, so none was compared."], "structure": {"cell": {"a": 7.893, "c": 3.648}, "sites": [["Hf", "3f", 0.3936, 0, 0], ["Hf", "3g", 0.7546, 0, 0.5], ["Ir", "1a", 0, 0, 0], ["Bi", "2d", "1/3", "2/3", 0.5]], "relaxed_in": "r²SCAN", "before_relaxation": {"source": "a calculated one from the Open Quantum Materials Database", "space_group": "P-62m", "cell": {"a": 7.926, "c": 3.647}, "sites": [["Hf", "3f", 0.3914, 0, 0], ["Hf", "3g", 0.754, 0, 0.5], ["Ir", "1a", 0, 0, 0], ["Bi", "2d", "1/3", "2/3", 0.5]]}}, "values": {"formation_energy_eV_per_atom": -0.43, "energy_above_hull_meV_per_atom": 0, "cohesive_energy_eV_per_atom": 5.97, "band_gap_eV": 0.0, "states_at_fermi_level_per_eV_per_atom": 0.5, "unenhanced_sommerfeld_coefficient_mJ_per_K2_per_mol_of_atoms": 1.18, "density_g_per_cm3": 14.18, "volume_Å3_per_atom": 21.87, "magnetic_order": "none", "formation_energy_with_spin_orbit_eV_per_atom": -0.416, "band_gap_with_spin_orbit_eV": 0.0, "states_at_fermi_level_with_spin_orbit_per_eV_per_atom": 0.51, "dimensions_of_bonding": 3, "is_polar": false, "nearest_neighbours_Å": {"Hf–Ir": 2.66, "Hf–Bi": 3.04}, "neighbours": {"Hf1": "4 Bi at 3.04 Å, 1 Ir at 3.11 Å and 8 Hf (4 at 3.27, 2 at 3.38 and 2 at 3.65 Å)", "Hf2": "2 Ir at 2.66 Å (87° apart), 2 Bi at 3.04 Å and 10 Hf at 3.27 to 3.65 Å", "Ir": "9 Hf (6 at 2.66 and 3 at 3.11 Å)", "Bi": "9 Hf at 3.04 Å"}, "shortest_distances_of_other_pairs_Å": {"Ir–Ir": 3.65, "Bi–Bi": 3.65}, "lowest_mixture_of_other_formulas": [{"formula": "Hf2Bi", "space_group": "C2/m", "share_of_atoms": 0.667, "formation_energy_eV_per_atom": -0.212, "structure_is_from": "the Materials Project"}, {"formula": "Hf2Ir", "space_group": "Pnma", "share_of_atoms": 0.333, "formation_energy_eV_per_atom": -0.812, "structure_is_from": "OQMD"}], "energy_above_that_mixture_meV_per_atom": -18}, "notes_on_the_results": {"notes": ["The relaxed crystal is itself among the listed phases, one built by analogy with a form of Hf₆CoBi₂.", "No lower state came from starting with parallel or opposed spins."]}, "run_times": {"relaxation_and_ground_state": ["The learned potential PET-MAD, first guess at the structure, which DFT may not use (9 atoms): 14 s on 4 vCPUs (AMD EPYC).", "Our DFT code, r²SCAN single point, 10 runs (9 atoms): from 17 s (250 k-points, light settings) to 52 s (250 k-points, spin-polarised, light settings) on 4 vCPUs (AMD EPYC), summing to 5.1 min.", "Our DFT code, r²SCAN single point, 2 runs (18 atoms, spin-polarised, light settings): 29 s (5×5×5 k-mesh) and 58 s (180 k-points) on 16 vCPUs (AMD EPYC).", "Our DFT code, r²SCAN relaxation (9 atoms, 250 k-points, 6 steps): 41 s on 4 vCPUs (AMD EPYC).", "Our DFT code, r²SCAN single point with band energies (9 atoms, 275 k-points, bands at 132 k-points): 19 s on 16 vCPUs (AMD EPYC).", "Our DFT code, r²SCAN single point with density of states (9 atoms, 128 k-points, 1,024-point k-mesh for the density of states): 35 s on 4 vCPUs (AMD EPYC).", "Our DFT code, r²SCAN+SOC single point with density of states (9 atoms, 128 k-points, 1,024-point k-mesh for the density of states): 39 s on 16 vCPUs (AMD EPYC).", "Together these used 65 vCPU-minutes."]}}